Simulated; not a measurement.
{"formula": "YOF", "space_group": "Pnma", "property": "point defect", "of": {"defect": "Pm on Y's site"}, "method": {"name": "r²SCAN supercell at one k-point, searched from several starting structures in PBEsol, corrected for its size, and set against HSE06's band edges, with the 4f electrons of Pm held in the core, as many as Pm³⁺ has", "program": "VASP 6.6.1, with our DFT code for the band edges and the permittivity, and pydefect 0.10.1 for the correction", "known_error": "This sort of defect wasn't checked systematically, but donors' levels deeper than 0.1 eV were 0.4 eV from measured ones on average, and anion vacancies' 0.6 eV; any level at which the 4f shell of Pm gains or loses an electron is missing, and so is any charge that needs one; formation energies were 0.5 eV off for Schottky and Frenkel pairs, nearly all in halides, and a like calculation of neutral oxygen vacancies was 0.8 eV off."}, "notes": ["Charges from +2 to −4 were calculated, in a supercell of 96 atoms whose images lie 11.0 Å apart. There, at one mean-value k-point, away from Γ, VASP relaxed 25 defect structures with PBEsol, and then, with r²SCAN, the best at each charge that the defect held. A relaxation stops, often at its first step in the second functional, once it is predicted to gain under 4 meV more in the first or 8 meV in the second, and that gain is counted. One that runs out of steps may have up to 50 meV left. The size correction (after Kumagai and Oba) uses a static permittivity of 8.4 to 13.8 by axis.", "The remaining notes are on the crystal's structure and ground state.", "The gap in r²SCAN is typically 20 to 30% too narrow, by our tests."], "caution": "Some of these results are doubtful; see the notes after them.", "structure": {"cell": {"a": 10.961, "b": 3.697, "c": 4.064}, "sites": [["Y", "4c", 0.1014, 0.25, 0.2467], ["O", "4c", 0.0165, 0.25, 0.7449], ["F", "4c", 0.2736, 0.25, 0.5884]], "relaxed_in": "r²SCAN", "starting_structure": "a calculated one from the Alexandria database"}, "values": {"host_band_gap_eV": 6.66, "stable_charges": [0, -1, -3, -4], "further_charges_may_be_stable": true, "transition_levels": [{"charges": "0/-1", "above_valence_band_eV": 6.15, "below_conduction_band_eV": 0.51}, {"charges": "-1/-3", "above_valence_band_eV": 6.24, "below_conduction_band_eV": 0.41}, {"charges": "-3/-4", "above_valence_band_eV": 6.38, "below_conduction_band_eV": 0.27}], "formation_energy_with_fermi_level_at_valence_band_top_eV": {"0": 0.14, "-1": 6.28, "-2": 12.55, "-3": 18.77, "-4": 25.15}, "formation_energy_with_fermi_level_in_mid_gap_eV": 0.14, "growth_for_these_energies": {"favours_the_defect": "most", "chemical_potentials_from_elements_at_0_K_eV": {"Pm": 0.0, "Y": -0.2}, "in_equilibrium_with": ["solid PmOF (structure by analogy)"]}, "unpaired_electrons_outside_4f_shells": {"0": 0, "-1": 1, "-3": 1, "-4": 0}}, "ground_state": {"method": "r²SCAN", "program": "our DFT code", "energy_above_hull_meV_per_atom": 19, "magnetic_order": "none"}, "notes_on_the_results": {"notes": ["Aligned by the mean electrostatic potential, HSE06's valence-band top lies 0.73 eV below r²SCAN's, and its conduction-band bottom 0.32 eV above r²SCAN's, whose gap is 5.61 eV with the supercell's settings. Unless it is said below, a deep level stays put while those edges move, so its depth changes by that edge's shift.", "The level (−1/−3) takes more than one electron at once, but there the charge −2 lies 0.03 eV higher, so near that a negative U isn't shown.", "At a charge of 0, it has 4 O at 2.29 to 2.33 Å and 3 F at 2.39 to 2.44 Å, where Y had 4 O at 2.23 to 2.26 Å and 3 F at 2.34 to 2.39 Å. At a charge of −1, with one unpaired electron and 66% of the atoms' spin on one Pm and two Y, it has 4 O at 2.32 to 2.39 Å and 3 F at 2.44 to 2.47 Å, where Y had 4 O at 2.23 to 2.26 Å and 3 F at 2.34 to 2.39 Å. At a charge of −3, with one unpaired electron and 76% of the atoms' spin on one Pm and two Y, it has 4 O at 2.36 to 2.55 Å and 3 F at 2.45 to 2.81 Å, where Y had 4 O at 2.23 to 2.26 Å and 3 F at 2.34 to 2.39 Å, and lies 0.3 Å off the site, and 2 F atoms have moved 0.8 to 1.0 Å off their sites. At a charge of −4, it has 4 O at 2.36 to 2.57 Å and 2 F at 2.37 to 2.43 Å, where Y had 4 O at 2.23 to 2.26 Å and 3 F at 2.34 to 2.39 Å (of which 1 F is now 3.30 Å away), and one F atom has moved 2.2 Å off its site. At a charge of +1 the defect has the localised hole. It is shared by two O, which close from 2.73 to 2.41 Å and hold 40% and 35% of its orbital.", "The following capture's numbers are only for information, and aren't settled, since the energy of one of its two charges isn't. At a charge of +1 the defect can capture an electron from the conduction-band bottom, which frees 5.86 eV. The atoms then move, by 3.0 amu^½ Å in mass-weighted distance, and give 1.50 eV to phonons, so the emission peaks at 4.37 eV. Of that relaxation, 0.40 eV is the correction for the cell's size, mostly for the ions' polarisation beyond it. The motion and its forces are only those within the cell. By the forces that set off that motion, the phonons' mean energy is 51 meV, and so the Huang–Rhys factor is 29. That makes the band 0.65 eV wide at half its height in the cold, and 0.75 eV at 300 K. The two states' parabolas cross 3.2 eV up, which is the classical barrier to capture without light. Any error in HSE06's gap passes into these energies.", "The 4f electrons of Pm are held in the core, so any band edge, level or trapping that they would bring is left out. That near the conduction-band bottom, and at so high a charge, (−3/−4) may not lie in the gap at all, given the error of the correction for the cell's size.", "A hole traps itself beside it by 0.79 eV, and in the perfect crystal by 0.75 eV, so the defect hardly binds it, and the energy and levels at a charge of +1 aren't counted.", "These numbers aren't settled, and are only for information. With the Fermi level at the valence-band top, the formation energy came out at −0.66 eV at a charge of +1. A localised carrier's energy is from an orbital of the distorted cell without it, and moves with its band edge from r²SCAN to HSE06. Counted from the valence-band top, the runs put the level (+1/0) at 0.79 eV.", "F₂ and O₂ are taken as no richer than at 1000 K and 1 bar, and all else is at 0 K. With the Fermi level less than 0.40 eV below the conduction-band bottom its energy is below zero, so it would form until it had pushed the Fermi level back.", "The size correction reaches 1.9 eV, so the energy at a charge of −4 is less sure. The level (−3/−4) lies inside r²SCAN's own conduction band, and would leave the gap if it moved with that edge to HSE06's. By this method, the last electron at a charge of −1, −3 and −4 is bound hardly more deeply, if at all, than one that traps itself in the perfect crystal, which gains 0.69 eV with its self-interaction avoided. So it may belong or pass to the host, and those charges may not be stable. An electron that might trap itself beside it wasn't sought. Only the nearest neighbours are listed, so longer bonds may be left out. HSE06 often makes so wide a gap too narrow, by a few tenths of an eV or, in the widest, by over 2 eV, so levels may lie further from one edge or both than is given, and one just inside the true gap may be missed. The edges' error also passes into the formation energies of charged states, and of those with a shallow or localised carrier.", "The remaining notes are on the crystal's structure and ground state.", "The crystal lies 19 meV per atom above another structure of this formula, a measured one (COD 2106385) in space group R-3m."]}, "run_times": {"this_property": ["Our DFT code, r²SCAN single point (12 atoms, 60 k-points): 7 s on 4 vCPUs (AMD EPYC).", "Our DFT code, HSE06 single point (12 atoms, 36 k-points): 25 s on 16 vCPUs (AMD EPYC).", "Our DFT code, r²SCAN single point with band energies (12 atoms, 120 k-points, bands at 4 k-points): 13 s on 4 vCPUs (AMD EPYC).", "Our DFT code, r²SCAN DFPT Γ-point phonons, permittivity and Born charges with their ground state (12 atoms, 60 k-points, further k-points of its own for the field's response): 19 s on 16 vCPUs (AMD EPYC).", "pydefect, finite-size charge corrections, 33 runs: 2 to 5 s each on 4 vCPUs (AMD EPYC), summing to 85 s.", "Its runs, timed or not, include those on the perfect crystal, and any on an element, but not those behind its hull of competing phases."]}}